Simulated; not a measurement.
{"series": "Capture at the (+1/0) level of As_Ge in germanium, alone and with a neighbouring defect", "what_changes": "the neighbour", "about": "These values are gathered from the members' own records, and the series may have further members that aren't given here. A pair of members is compared in the methods that have both. The methods disagree on it if two put it in opposite orders, each by more than any stated margin, and it's otherwise too close to tell if one is within that margin. Signs are counted likewise. A percentage is null where the mean size is within the margin. Agreement between methods doesn't show that they're right.", "quantities": [{"quantity": "the level above the valence band, in eV", "methods_and_checks": ["DFT, in supercells of 120 to 224 sites, with the screened hybrid HSE06, r²SCAN with 1/ε∞ of exact exchange (DD-r²SCAN), the middle-range hybrid HISS and plain r²SCAN. Each has its own band edges and its own curves, along the line between the two charges' minima. A small v is a vacancy. HSE06's levels passed their lab check, missing 55 measured ones, mostly in Si, Ge and GaN, by 0.13 eV on average (10% of the gap), while HISS's and r²SCAN's failed it. HSE06's differences within a host missed by 0.14 eV, nearly their own mean size, its only three in oxides were about 0.4 eV too shallow, and no gate oxide or silicon nitride was checked."], "members": [{"member": "As_Ge–C_Ge", "note": "Its own record has further notes.", "DD-r²SCAN": 0.24, "HISS": 0.42, "r²SCAN": 0.14}, {"member": "As_Ge–Bi_Ge", "note": "+1 is never the stable charge. Its own record has further notes. In As_Ge–Bi_Ge(0), As has left its site.", "DD-r²SCAN": 0.19, "r²SCAN": 0.07}]}, {"quantity": "the mean of the two charges' relaxation energies, in eV", "methods_and_checks": ["DFT, in supercells of 120 to 224 sites, with the screened hybrid HSE06, r²SCAN with 1/ε∞ of exact exchange (DD-r²SCAN), the middle-range hybrid HISS and plain r²SCAN. Each has its own band edges and its own curves, along the line between the two charges' minima. A small v is a vacancy. These missed their lab check: 20 in HSE06, mostly in GaN, were too large by 0.17 eV on average (53% of their mean), as an offset and not a factor, though changes within a host were good to 28%."], "members": [{"member": "As_Ge–C_Ge", "note": "Its own record has further notes. HSE06's, DD-r²SCAN's, HISS's and r²SCAN's rest on an extended curve."}, {"member": "As_Ge–Bi_Ge", "note": "+1 is never the stable charge. Its own record has further notes. In As_Ge–Bi_Ge(0), As has left its site. HSE06's, DD-r²SCAN's, HISS's and r²SCAN's rest on an extended curve."}]}, {"quantity": "the classical barrier to capturing an electron, in eV, where the level is in the gap and the curves give one under 2.5", "methods_and_checks": ["DFT, in supercells of 120 to 224 sites, with the screened hybrid HSE06, r²SCAN with 1/ε∞ of exact exchange (DD-r²SCAN), the middle-range hybrid HISS and plain r²SCAN. Each has its own band edges and its own curves, along the line between the two charges' minima. A small v is a vacancy. These missed their lab check: half of 16 in HSE06 were 0.12 to 2.3 eV where the measured activation energy is under 0.09, so a high one doesn't show that the real capture is slow."], "members": [{"member": "As_Ge–C_Ge", "note": "Its own record has further notes. HSE06's, DD-r²SCAN's, HISS's and r²SCAN's rest on an extended curve.", "HSE06": 0.0, "DD-r²SCAN": 0.0, "HISS": 0.0, "r²SCAN": 0.0}, {"member": "As_Ge–Bi_Ge", "note": "+1 is never the stable charge. Its own record has further notes. In As_Ge–Bi_Ge(0), As has left its site. HSE06's, DD-r²SCAN's, HISS's and r²SCAN's rest on an extended curve.", "HSE06": 0.0, "DD-r²SCAN": 0.0, "HISS": 0.01, "r²SCAN": 0.05}], "agreement": {"margin": 0.03, "all methods": {"on_each_member's_sign": {"agree": 0, "disagree": 0, "too_close_to_tell": 2}, "on_each_pair's_order": {"agree": 0, "disagree": 0, "too_close_to_tell": 1}}, "DD-r²SCAN against HSE06": {"on_each_member's_sign": {"agree": 0, "disagree": 0, "too_close_to_tell": 2}, "on_each_pair's_order": {"agree": 0, "disagree": 0, "too_close_to_tell": 1}, "mean_difference": 0.0, "mean_absolute_difference_as_percent_of_the_mean_size": null, "mean_absolute_difference_in_changes_between_members_as_percent_of_their_mean_size": null}, "HISS against HSE06": {"on_each_member's_sign": {"agree": 0, "disagree": 0, "too_close_to_tell": 2}, "on_each_pair's_order": {"agree": 0, "disagree": 0, "too_close_to_tell": 1}, "mean_difference": 0.005, "mean_absolute_difference_as_percent_of_the_mean_size": null, "mean_absolute_difference_in_changes_between_members_as_percent_of_their_mean_size": null}, "r²SCAN against HSE06": {"on_each_member's_sign": {"agree": 0, "disagree": 0, "too_close_to_tell": 2}, "on_each_pair's_order": {"agree": 0, "disagree": 0, "too_close_to_tell": 1}, "mean_difference": 0.025, "mean_absolute_difference_as_percent_of_the_mean_size": null, "mean_absolute_difference_in_changes_between_members_as_percent_of_their_mean_size": null}}}, {"quantity": "the classical barrier to capturing a hole, in eV, where the level is in the gap and the curves give one under 2.5", "methods_and_checks": ["DFT, in supercells of 120 to 224 sites, with the screened hybrid HSE06, r²SCAN with 1/ε∞ of exact exchange (DD-r²SCAN), the middle-range hybrid HISS and plain r²SCAN. Each has its own band edges and its own curves, along the line between the two charges' minima. A small v is a vacancy. These missed their lab check: half of 16 in HSE06 were 0.12 to 2.3 eV where the measured activation energy is under 0.09, so a high one doesn't show that the real capture is slow."], "members": [{"member": "As_Ge–C_Ge", "note": "Its own record has further notes.", "HSE06": 0.05}, {"member": "As_Ge–Bi_Ge", "note": "+1 is never the stable charge. Its own record has further notes. In As_Ge–Bi_Ge(0), As has left its site.", "HISS": 0.04}]}]}